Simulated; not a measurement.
{"molecule": "AlMe2(O2CH)", "what": "The cross section and rate for the ionisation of (formato)dimethylaluminium by electrons, with its polarisability, in the gas", "formula": "C3H7AlO2", "ligands": {"Me": "methyl", "O2CH": "formato"}, "about": "Each species is calculated as one molecule in vacuum, in its lowest form found. Molecules are chosen to fill series, and some have never been made.", "series": ["The ions of MMe2(O2CH), in the gas", "The ions of AlMe2X, in the gas", "The ions of AlMeₙ(O2CH), in the gas", "The ions of AlMe₃₋ₙ(O2CH)ₙ, in the gas"], "method": {"structure": "The lowest form found of the neutral, a singlet, from starts that the learned potential OrbMol-v2 proposed. It was relaxed in ωB97X-D3(BJ), in PySCF.", "cross_section": "The binary-encounter-Bethe (BEB) model of Kim and Rudd (Phys. Rev. A 50, 3954), a formula with no fitted constant, on the binding and kinetic energies of Hartree–Fock orbitals from PySCF 2.15.1. Those are in def2-TZVP. The level with the largest share (98%) of the orbital that ωB97X-D3(BJ)'s ion lacks is moved to ωB97M-V's vertical ionisation energy, as is any that lies above that, and the others keep Hartree–Fock's energies, which are often too deep. The rates depend strongly on those levels, so they're rougher than the peak. It's the total over all the ions that a collision gives, but leaves out excitation followed by autoionisation. Orbitals of like energies are listed together. Atoms beyond Ne have that basis uncontracted, and SBKJC core potentials, after Huo and Kim (Chem. Phys. Lett. 319, 576). Ionisation from those cores is left out.", "on_G₀W₀'s_levels": "The same sum, on ωB97X-D3(BJ)'s orbitals in that basis, with their binding energies from PySCF's G₀W₀ (density-fitted, by analytic continuation), and with no level moved. Each estimates a band of the photoelectron spectrum, without spin–orbit coupling, though beyond about 20 eV a real band often breaks up into satellites. Levels that DFT puts deeper than 40 eV only keep DFT's energies, and are marked so. A level's make-up is Löwdin's, in the free atoms' orbitals.", "dipole_and_polarisability": "ωB97M-V without its VV10 term, in PySCF, with all electrons in x2c-TZVPPall and diffuse functions. The polarisability is the electronic part alone, from the dipole in small static fields."}, "checks_against_measurements": ["On 13 measured peak cross sections of main-group molecules (etchants, CO2 and halides of Si, Ga, Ge and Sn), BEB on Hartree–Fock's levels is off by a mean of 1.54 Å² (20.6%), and it misses the limits that were set beforehand (20% in values, 50% in their differences, and 85% of those with the right sign). Its mean signed error is -9.8%, and its largest is 3.71 Å². Its differences between related molecules are 38% off, and 10 of the 11 that are clearly not zero have the right sign. On those 13, BEB on G₀W₀'s levels is off by 22.7%, and misses the limits too. On 7 more (alcohols, oxides of nitrogen and C2H2), which are too few to judge, the two are off by 12.5% and 20.6%, or 16.1% and 19.5% with a rough value for SiMe4.", "The rates, and the cross sections away from the peak, aren't checked.", "On 240 measured photoelectron bands up to 20 eV, of 50 small closed-shell molecules with no metal (matched in order), G₀W₀ is off by a mean of 0.24 eV (1.6%) and at most 1.0 eV, which passes the limit of 3% that was set beforehand. On 58 measured first bands of closed shells, many with heavy atoms, G₀W₀ is off by a mean of 0.15 eV (1.3%) and at most 0.5 eV, which passes the limit of 3% that was set beforehand. Radicals' aren't checked.", "On 16 measured polarisabilities (of hydrides, halides, three metallocenes and OsO4), ωB97M-V is off by a mean of 0.31 Å³ (3.6%), which passes the limit of 6% that was set beforehand, as do its trends. It had no case like this one, so this counts as unchecked."], "vertical_ionisation_energy_eV": {"ωB97M-V": 9.95, "PBE0-D3(BJ)": 9.71, "r²SCAN-D4": 9.58, "B2GP-PLYP-D3(BJ)": 9.92, "CCSD(T)": 10.09}, "Hartree–Fock_orbitals_[binding_eV,kinetic_eV,electrons]": [[10.7, 27.8, 2, "moved to the ionisation energy"], [12.2, 31.4, 2], [13.5, 60.0, 2], [14.2, 54.7, 2], [14.3, 25.6, 6], [14.5, 36.6, 2], [15.6, 43.7, 2], [17.8, 45.9, 2], [19.1, 60.3, 2], [20.3, 57.4, 2], [23.6, 47.3, 2], [24.7, 31.9, 4], [37.0, 77.5, 2], [40.6, 66.7, 2], [304.3, 435.9, 4], [310.7, 436.2, 2], [560.4, 794.4, 4]], "BEB_cross_section_Å²": {"10 eV": 0.00677, "12 eV": 0.303, "15 eV": 1.18, "20 eV": 3.87, "30 eV": 8.03, "50 eV": 11.7, "70 eV": 12.6, "100 eV": 12.5, "200 eV": 10.1, "500 eV": 6.04, "1000 eV": 3.69}, "its_peak": {"eV": 80, "Å²": 12.7}, "BEB_rate_coefficient_for_Maxwellian_electrons_m³_per_s": {"kT = 2 eV": {"value": 2e-16, "with_the_methods'_highest_and_lowest_ionisation_energies": [1.9e-16, 2.4e-16]}, "kT = 3 eV": {"value": 1.9e-15, "with_the_methods'_highest_and_lowest_ionisation_energies": [1.8e-15, 2e-15]}, "kT = 5 eV": {"value": 1.4e-14, "with_the_methods'_highest_and_lowest_ionisation_energies": [1.3e-14, 1.4e-14]}, "kT = 10 eV": {"value": 7.9e-14, "with_the_methods'_highest_and_lowest_ionisation_energies": [7.8e-14, 8.1e-14]}}, "on_G₀W₀'s_levels": {"G₀W₀_levels_[binding_eV,kinetic_eV,electrons,make-up]": [[10.2, 28.5, 2, "78% C 2p"], [11.5, 36.2, 2, "54% C 2p, 23% O 2p"], [12.5, 65.5, 4, "96% O 2p"], [13.8, 25.8, 8, "58% C 2p, 36% H 1s"], [14.4, 40.9, 2, "42% O 2p, 23% C 2p"], [16.3, 45.4, 2, "59% O 2p, 36% C 2p"], [17.2, 61.3, 2, "71% O 2p"], [18.0, 60.5, 2, "59% O 2p"], [21.3, 45.7, 2, "23% C 2s, 22% O 2p"], [21.9, 32.7, 4, "50% C 2s, 38% H 1s"], [31.4, 78.9, 2, "68% O 2s, 26% C 2p"], [34.7, 67.0, 2, "52% O 2s, 23% C 2s"], [280.3, 435.5, 6, "99% C 1s", "DFT's"], [523.8, 793.8, 4, "100% O 1s", "DFT's"]], "BEB_cross_section_Å²": {"12 eV": 0.281, "15 eV": 1.55, "20 eV": 4.65, "30 eV": 9.3, "50 eV": 13.2, "70 eV": 14.1, "100 eV": 13.8, "200 eV": 11.1, "500 eV": 6.6, "1000 eV": 4.02}, "its_peak": {"eV": 77, "Å²": 14.1}, "BEB_rate_coefficient_for_Maxwellian_electrons_m³_per_s": {"kT = 2 eV": 2.3e-16, "kT = 3 eV": 2.2e-15, "kT = 5 eV": 1.6e-14, "kT = 10 eV": 9.1e-14}, "agreement": "Its first level, at 10.24 eV, is 3% above ωB97M-V's vertical ionisation energy. Its peak is 11% above that on Hartree–Fock's levels, and its rate at kT = 3 eV is 18% above theirs."}, "in_ωB97M-V": {"dipole_moment_D": 1.16, "mean_polarisability_Å³": 9.82}, "atoms_in_ωB97X-D3(BJ)_Å": "Al 0.000 0.000 0.000; C -0.161 -1.920 -0.247; H 0.790 -2.436 -0.024; H -0.921 -2.351 0.428; H -0.446 -2.186 -1.278; C 0.482 0.915 1.645; H 0.506 2.011 1.521; H 1.478 0.602 2.003; H -0.233 0.691 2.455; O 0.755 0.869 -1.561; C -0.414 1.295 -1.801; O -1.344 0.974 -1.003; H -0.616 1.930 -2.681", "run_times": ["ωB97X-D3(BJ) relaxations of a neutral species, with its vibrations, and its single points in four functionals and with spin–orbit coupling, and its ions at that structure, its Hartree–Fock orbitals and its dipole in small fields, in PySCF (13 atoms): 519 s on 4 vCPUs (Intel Xeon).", "ωB97X-D3(BJ) single points of a neutral and its cation, with the neutral's Hartree–Fock orbitals and G0W0 levels, in PySCF (13 atoms): 69 s on 4 vCPUs (Intel Xeon)."]}